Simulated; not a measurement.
{"formula": "Ba2Pd2Sn", "space_group": "Immm", "property": "relaxed structure and formation energy", "method": {"name": "r²SCAN", "program": "dft", "known_error": "On alloys and other crystals with few anions or none in our tests, it missed measured formation enthalpies by 0.05 eV per atom and volumes by 1.5% on average. Its competing phases and elements may have used any of our builds. Put on one zero, their energies agreed within 0.13 meV per atom in nine of ten, but about one magnetic run in fifty ended in another state."}, "notes": ["A learned potential took the relaxation's first steps, and DFT finished it. No distortion of lower symmetry was looked for, except any that an order of spins or orbitals brings, so the crystal may be unstable against one.", "The values with spin–orbit coupling rest on a further run, with no atom moved. All the others leave it out.", "The hull is built from a list of measured and predicted phases of these elements, in the same method. Most of those were relaxed by a learned potential and then loosely by DFT, which in a few left the potential's cell as it was.", "In our tests the cohesive energies of 22 transition metals missed by 0.4 eV per atom on average, and a compound carries its elements' errors in proportion.", "The states at the Fermi level are averaged over about 0.1 eV.", "The formation energy is relative to bcc Ba, fcc Pd (ferromagnetic in r²SCAN, unlike the real metal; the moments lower that metal by about 10 meV per Pd atom) and grey Sn.", "r²SCAN puts grey tin, the reference for Sn, about 0.1 eV per atom too far below white tin, the metal (against the real difference in Mehl et al., arXiv:2010.07168). So a metal's formation energy can be about 0.1 eV too high for each Sn atom, as our fit to measured intermetallics also finds, with a wide scatter. That changes its energy above the hull only where elemental Sn is a competing phase."], "values": {"formation_energy_eV_per_atom": -0.706, "energy_above_hull_meV_per_atom": 56, "cohesive_energy_eV_per_atom": 3.81, "band_gap_eV": 0.0, "states_at_fermi_level_per_eV_per_atom": 0.55, "unenhanced_sommerfeld_coefficient_mJ_per_K2_per_mol_of_atoms": 1.29, "density_g_per_cm3": 7.15, "volume_Å3_per_atom": 28.15, "magnetic_order": "none", "formation_energy_with_spin_orbit_eV_per_atom": -0.703, "band_gap_with_spin_orbit_eV": 0.0, "states_at_fermi_level_with_spin_orbit_per_eV_per_atom": 0.56, "dimensions_of_bonding": 3, "is_polar": false, "nearest_neighbours_Å": {"Pd–Sn": 2.8, "Ba–Pd": 3.38}, "neighbours": {"Ba": "6 Pd (2 at 3.38 and 4 at 3.41 Å), 4 Sn (2 at 3.61 and 2 at 3.81 Å) and 5 Ba (4 at 3.94 and 1 at 3.98 Å)", "Pd": "2 Sn at 2.80 Å, 2 Pd at 2.95 and 3.07 Å and 6 Ba (2 at 3.38 and 4 at 3.41 Å)", "Sn": "4 Pd at 2.80 Å and 8 Ba (4 at 3.61 and 4 at 3.81 Å) [icosahedron]"}, "lowest_mixture_of_other_formulas": [{"formula": "BaPd2", "space_group": "Fd-3m", "share_of_atoms": 0.4, "formation_energy_eV_per_atom": -0.648, "structure_is_from": "the Materials Project"}, {"formula": "BaPdSn", "space_group": "P2_1/c", "share_of_atoms": 0.4, "formation_energy_eV_per_atom": -0.83, "structure_is_from": "OQMD"}, {"formula": "Ba2Sn", "space_group": "Pnma", "share_of_atoms": 0.2, "formation_energy_eV_per_atom": -0.769, "structure_is_from": "the Materials Project"}], "energy_above_that_mixture_meV_per_atom": 39}, "structure": {"cell": {"a": 4.68, "b": 6.017, "c": 9.995}, "sites": [["Ba", "4i", 0, 0, 0.3007], ["Pd", "4g", 0, 0.2551, 0], ["Sn", "2b", 0, 0.5, 0.5]], "relaxed_in": "r²SCAN", "before_relaxation": {"source": "a calculated one from the Alexandria database", "space_group": "Immm", "cell": {"a": 4.735, "b": 6.059, "c": 10.079}, "sites": [["Ba", "4i", 0, 0, 0.3025], ["Pd", "4g", 0, 0.2527, 0], ["Sn", "2b", 0, 0.5, 0.5]]}}, "notes_on_the_results": {"notes": ["The crystal lies 56 meV per atom above another structure of this formula, one built by analogy with a form of Sr₂Pd₂Al, in space group Fdd2. That structure has a formation energy of −0.762 eV per atom and 28.6 Å³ per atom, and is listed with 10 atoms in its primitive cell. On its own mesh of k-points, that structure's gap is zero in r²SCAN.", "No lower state came from starting with parallel or opposed spins."]}, "run_times": {"relaxation_and_ground_state": ["The learned potential PET-MAD, first guess at the structure, which DFT may not use (5 atoms): 15 s on 4 vCPUs (AMD EPYC).", "r²SCAN single point, 9 runs: from 11 s (5 atoms, 240 k-points, light settings) to 28 s (5 atoms, 768 k-points) on 4 vCPUs (Intel Xeon), summing to 2.6 min.", "r²SCAN single point, 3 runs (10 atoms, 128 k-points, spin-polarised, light settings): 5 to 8 s each on 16 vCPUs (AMD EPYC), summing to 20 s.", "r²SCAN relaxation (5 atoms, 256 k-points, 5 steps): 24 s on 4 vCPUs (Intel Xeon).", "r²SCAN relaxation (5 atoms, 768 k-points, 4 steps): 8 s on 16 vCPUs (AMD EPYC).", "r²SCAN single point with band energies (5 atoms, 300 k-points, bands at 270 k-points): 33 s on 4 vCPUs (Intel Xeon).", "r²SCAN single point with density of states (5 atoms, 135 k-points, 1,080-point k-mesh for the density of states): 19 s on 4 vCPUs (Intel Xeon).", "r²SCAN+SOC single point with density of states (5 atoms, 135 k-points, 1,080-point k-mesh for the density of states): 11 s on 16 vCPUs (AMD EPYC).", "Together these used 27 vCPU-minutes."]}}